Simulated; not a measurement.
{"material": "LaIr₂ on GaAs(001)", "family": "metallic compounds on III–V and II–VI semiconductors", "design": {"semiconductor": "GaAs", "face": "(001)", "contact": "LaIr2"}, "name": "LaIr₂ on GaAs(001)", "semiconductor": "GaAs", "semiconductor_face": "(001)", "contact": "LaIr2", "contact_structure": "relaxed from COD 2310884", "contact_space_group": "Fd-3m", "spin": "none, so any magnetic order is left out", "terminating_element": null, "segregated_element": null, "method": "Periodic cells of alternating semiconductor and contact, each with two interfaces and its own orientation of the contact, which takes the strain. The learned potential PET-MAD chose each cell's endings and arrangement. Our DFT code then relaxed all but the semiconductor's middle in r²SCAN (PAW, 480 eV). A barrier joins r²SCAN's Fermi level to the bulk's HSE06 band edges through the electrostatic potential in that middle, with spin–orbit coupling in the valence edge. It and the interface energy are means of the cell's two interfaces. The interface energy is against the bulk semiconductor and the strained contact, whose strain energy is the learned potential's, at the chemical potentials given, which are in the middle of any range that is left free, and against the pure element for any added atoms. That with no reservoir has each cell at the potentials that favour it least, of those that the two crystals allow. A relaxation has settled once its forces are under 0.12 eV/Å and the next step promises under 0.03 eV, or once they are under 0.35 eV/Å and two steps have gained under 0.03 eV.", "check_against_measurements": {"summary": "This method failed its comparison with measurements on such contacts. Against 47 published barriers of cleanly laid contacts on III–V crystals, nearly all pure metals and two on an antimony-covered face, it was 0.30 eV off (root mean square), and 0.19 eV too low on average. The difference between two contacts on one crystal was 0.22 eV off, which is worse than the 0.17 eV of predicting none, though the difference between two semiconductors under one metal did beat that. These compounds, the ordered alloys and interface energies are unchecked. So these values are this method's, and aren't known to be a real contact's.", "properties": {}}, "notes": ["arsenic's chemical potential is against its layers as r²SCAN relaxed them, which lie much further apart than in grey arsenic", "every interface is clean and at 0 K; the search lets the outer 3 to 4 Å of each crystal mix, which for a reactive metal can take up most or all of the contact, as that may be only 11 Å thick", "the search is short and can miss the lowest arrangement, and the barriers have no image lowering or band bending", "the k-mesh is shifted to leave out the zone's centre, so states at a band's very edge aren't sampled; a negative barrier means that the Fermi level lies in the band, and its size is rough", "VASP supplied the band edges' small steps from the k-mesh to the true extrema, and the spin–orbit shift"], "caution": "Some of these results are doubtful; see the notes after them.", "electron_barrier_eV": 0.4, "hole_barrier_eV": 0.82, "hse06_band_gap_eV": 1.23, "interface_energy_J_per_m2": 0.16, "interface_energy_with_no_reservoir_J_per_m2": 0.97, "values_are": "means over the cells", "cells_without_a_result": 0, "barrier_standard_error_eV": 0.08, "barrier_standard_error_is": "from the 0.14 eV by which such a contact's cells usually scatter", "chemical_potentials_against_the_elements_eV": {"Ga": -0.45, "As": -0.45, "La": -1.18, "Ir": -0.59}, "cells": [{"contact_face": "(111)", "contact_strains_percent": [4.1, 0.2], "area_angstrom2": 80.4, "formula": "As45Ga40Ir36La23", "electron_barrier_eV": 0.43, "hole_barrier_eV": 0.8, "interface_energy_J_per_m2": 0.09, "k_mesh": [6, 2, 1], "largest_force_eV_per_angstrom": 0.19, "relaxation_settled": true, "thickest_mixed_layer_angstrom": 0.0, "contact_atoms": 59, "contact_atoms_over_3.6_angstrom_from_the_semiconductors": 45, "structure_from_the_learned_potential": {"lattice_angstrom": [[4.01, 4.01, 0.0], [-12.029, 8.019, 0.0], [-0.105, -3.097, 39.724]], "species": ["Ir", "Ir", "Ir", "Ir", "Ir", "Ir", "Ir", "Ir", "Ir", "La", "Ir", "La", "La", "La", "La", "As", "As", "As", "As", "As", "Ga", "Ga", "Ga", "Ga", "Ga", "As", "As", "As", "As", "As", "Ga", "Ga", "Ga", "Ga", "Ga", "As", "As", "As", "As", "As", "Ga", "Ga", "Ga", "Ga", "Ga", "As", "As", "As", "As", "As", "Ga", "Ga", "Ga", "Ga", "Ga", "As", "As", "As", "As", "As", "Ga", "Ga", "Ga", "Ga", "Ga", "As", "As", "As", "As", "As", "Ga", "Ga", "Ga", "Ga", "Ga", "As", "As", "As", "As", "As", "Ga", "Ga", "Ga", "Ga", "Ga", "As", "As", "As", "As", "As", "Ga", "Ga", "Ga", "Ga", "Ga", "As", "As", "As", "As", "As", "La", "La", "La", "Ir", "Ir", "La", "La", "La", "Ir", "Ir", "Ir", "Ir", "Ir", "Ir", "Ir", "Ir", "Ir", "La", "La", "La", "Ir", "Ir", "Ir", "La", "La", "La", "Ir", "Ir", "Ir", "Ir", "Ir", "Ir", "Ir", "Ir", "Ir", "La", "La", "La", "Ir", "Ir", "Ir", "La", "La", "La"], "cartesian_positions_angstrom": [[1.013, 4.838, -15.48], [-0.234, 0.29, -15.407], [-9.645, 7.512, -15.44], [-3.77, 3.64, -15.511], [-1.702, 5.697, -15.496], [1.617, 2.168, -15.372], [-4.332, 6.248, -15.483], [-4.774, 8.831, -15.345], [-6.902, 6.677, -15.336], [-2.229, 8.154, -13.496], [-0.069, 6.06, -13.46], [2.072, 3.992, -12.919], [-2.087, 4.07, -12.945], [-6.021, 8.005, -12.884], [-10.014, 8.031, -12.803], [-4.028, 6.012, -11.561], [-7.99, 10.02, -11.527], [-8.018, 5.993, -11.504], [-0.0, 2.045, -11.503], [-0.001, 6.023, -11.121], [-6.018, 5.96, -10.008], [-10.012, 10.035, -9.965], [-5.984, 9.991, -9.956], [-2.164, 6.035, -9.892], [-1.867, 2.023, -9.851], [-6.011, 7.978, -8.561], [-10.018, 8.012, -8.561], [-2.031, 8.03, -8.504], [2.04, 3.995, -8.503], [-2.012, 4.032, -8.473], [-8.01, 8.014, -7.129], [-4.035, 8.031, -7.093], [-11.998, 8.004, -7.088], [-4.03, 3.994, -7.076], [0.014, 4.024, -7.084], [0.006, 2.002, -5.686], [-8.027, 6.023, -5.684], [-8.013, 10.007, -5.686], [0.002, 6.012, -5.663], [-4.014, 6.016, -5.682], [-6.015, 10.024, -4.253], [-2.005, 6.015, -4.253], [-6.015, 6.015, -4.253], [2.005, 2.005, -4.253], [-2.005, 2.005, -4.253], [-10.024, 8.019, -2.835], [-6.015, 4.01, -2.835], [-6.015, 8.019, -2.835], [2.005, 4.01, -2.835], [-2.005, 4.01, -2.835], [-4.01, 8.019, -1.418], [0.0, 4.01, -1.418], [-4.01, 4.01, -1.418], [-8.019, 8.019, -1.418], [0.0, 0.0, -1.418], [-8.019, 6.015, 0.0], [0.0, 6.015, 0.0], [-4.01, 6.015, 0.0], [-8.019, 10.024, 0.0], [0.0, 2.005, 0.0], [-2.005, 6.015, 1.418], [2.005, 2.005, 1.418], [-2.005, 2.005, 1.418], [-6.015, 6.015, 1.418], [-6.015, 10.024, 1.418], [-2.005, 8.019, 2.835], [2.005, 4.01, 2.835], [-2.005, 4.01, 2.835], [-6.015, 8.019, 2.835], [-10.024, 8.019, 2.835], [0.0, 4.01, 4.253], [-8.019, 8.019, 4.253], [0.0, 0.0, 4.253], [-4.01, 4.01, 4.253], [-4.01, 8.019, 4.253], [-0.013, 6.028, 5.696], [-8.021, 10.02, 5.66], [0.025, 2.011, 5.671], [-4.014, 6.011, 5.684], [-8.03, 6.002, 5.692], [-1.98, 2.034, 7.056], [-9.998, 10.022, 7.088], [-6.052, 9.977, 7.095], [-2.029, 6.061, 7.119], [-6.015, 6.002, 7.099], [2.082, 4.048, 8.478], [-9.996, 7.987, 8.485], [-1.96, 4.032, 8.509], [-6.108, 7.965, 8.544], [-2.106, 8.053, 8.589], [-4.011, 4.054, 9.842], [0.103, 4.068, 9.875], [-11.948, 7.984, 9.903], [-8.1, 7.798, 10.022], [-4.197, 8.134, 10.031], [-7.89, 9.886, 11.27], [0.363, 2.076, 11.333], [0.135, 6.08, 11.401], [-4.053, 6.042, 11.335], [-8.314, 5.956, 11.827], [-2.001, 4.265, 12.684], [-5.976, 4.03, 12.715], [2.784, 3.846, 12.958], [-6.629, 9.885, 13.346], [0.047, 2.522, 13.654], [-9.517, 8.429, 13.628], [-5.346, 7.344, 13.777], [0.584, 5.828, 14.438], [-2.08, 6.563, 15.37], [-3.959, 4.587, 15.412], [-7.919, 10.638, 15.57], [-1.273, 3.842, 15.613], [-6.632, 5.149, 15.541], [-5.167, 9.946, 15.609], [1.469, 3.232, 15.742], [-7.273, 8.017, 15.629], [-0.634, 1.205, 15.78], [0.763, 5.932, 17.507], [-9.877, 8.58, 17.199], [-4.58, 7.255, 17.169], [3.088, 3.621, 17.894], [-7.645, 6.42, 17.78], [-2.414, 5.065, 17.67], [-0.084, 2.782, 18.369], [-6.756, 9.513, 18.347], [-5.537, 4.207, 18.245], [-9.486, 10.188, 20.074], [-4.112, 8.897, 20.036], [-2.813, 3.555, 19.899], [-11.492, 8.172, 20.063], [-6.175, 6.833, 20.054], [-0.851, 5.512, 19.903], [1.894, 4.803, 20.091], [-8.797, 7.496, 20.016], [-3.513, 6.217, 19.887], [-0.111, 2.794, 21.618], [-6.828, 9.529, 21.644], [-5.56, 4.263, 21.585], [-9.874, 8.563, 22.186], [-4.609, 7.328, 22.15], [0.677, 6.046, 22.059], [2.879, 3.805, 23.044], [-7.732, 6.405, 23.248], [-2.395, 5.111, 22.591]]}, "structure_relaxed_in_r2scan": {"lattice_angstrom": [[4.01, 4.01, 0.0], [-12.029, 8.019, 0.0], [-0.125, -3.131, 39.684]], "species": ["Ir", "Ir", "Ir", "Ir", "Ir", "Ir", "Ir", "Ir", "Ir", "La", "Ir", "La", "La", "La", "La", "As", "As", "As", "As", "As", "Ga", "Ga", "Ga", "Ga", "Ga", "As", "As", "As", "As", "As", "Ga", "Ga", "Ga", "Ga", "Ga", "As", "As", "As", "As", "As", "Ga", "Ga", "Ga", "Ga", "Ga", "As", "As", "As", "As", "As", "Ga", "Ga", "Ga", "Ga", "Ga", "As", "As", "As", "As", "As", "Ga", "Ga", "Ga", "Ga", "Ga", "As", "As", "As", "As", "As", "Ga", "Ga", "Ga", "Ga", "Ga", "As", "As", "As", "As", "As", "Ga", "Ga", "Ga", "Ga", "Ga", "As", "As", "As", "As", "As", "Ga", "Ga", "Ga", "Ga", "Ga", "As", "As", "As", "As", "As", "La", "La", "La", "Ir", "Ir", "La", "La", "La", "Ir", "Ir", "Ir", "Ir", "Ir", "Ir", "Ir", "Ir", "Ir", "La", "La", "La", "Ir", "Ir", "Ir", "La", "La", "La", "Ir", "Ir", "Ir", "Ir", "Ir", "Ir", "Ir", "Ir", "Ir", "La", "La", "La", "Ir", "Ir", "Ir", "La", "La", "La"], "cartesian_positions_angstrom": [[1.048, 4.896, -15.466], [-0.223, 0.288, -15.465], [-9.606, 7.518, -15.425], [-3.762, 3.637, -15.483], [-1.658, 5.692, -15.527], [1.674, 2.159, -15.443], [-4.28, 6.228, -15.467], [-4.733, 8.816, -15.317], [-6.875, 6.669, -15.307], [-2.246, 8.152, -13.48], [-0.055, 6.063, -13.404], [2.09, 3.956, -12.974], [-2.077, 4.073, -13.025], [-6.038, 7.999, -12.889], [-10.021, 8.027, -12.825], [-4.038, 6.011, -11.547], [-7.999, 10.02, -11.459], [-8.031, 5.994, -11.468], [-0.008, 2.045, -11.474], [-0.017, 6.017, -11.087], [-6.015, 5.967, -9.997], [-10.031, 10.045, -9.946], [-5.988, 9.998, -9.929], [-2.173, 6.01, -9.889], [-1.893, 2.033, -9.849], [-6.014, 7.981, -8.541], [-10.024, 8.02, -8.538], [-2.032, 8.026, -8.504], [2.028, 4.004, -8.489], [-2.019, 4.026, -8.444], [-8.014, 8.014, -7.114], [-4.032, 8.03, -7.09], [-12.008, 8.004, -7.082], [-4.037, 3.992, -7.073], [0.008, 4.027, -7.075], [0.003, 2.003, -5.676], [-8.026, 6.021, -5.672], [-8.013, 10.01, -5.673], [-0.001, 6.014, -5.651], [-4.015, 6.016, -5.674], [-6.015, 10.024, -4.253], [-2.005, 6.015, -4.253], [-6.015, 6.015, -4.253], [2.005, 2.005, -4.253], [-2.005, 2.005, -4.253], [-10.024, 8.019, -2.835], [-6.015, 4.01, -2.835], [-6.015, 8.019, -2.835], [2.005, 4.01, -2.835], [-2.005, 4.01, -2.835], [-4.01, 8.019, -1.418], [0.0, 4.01, -1.418], [-4.01, 4.01, -1.418], [-8.019, 8.019, -1.418], [0.0, 0.0, -1.418], [-8.019, 6.015, 0.0], [0.0, 6.015, 0.0], [-4.01, 6.015, 0.0], [-8.019, 10.024, 0.0], [0.0, 2.005, 0.0], [-2.005, 6.015, 1.418], [2.005, 2.005, 1.418], [-2.005, 2.005, 1.418], [-6.015, 6.015, 1.418], [-6.015, 10.024, 1.418], [-2.005, 8.019, 2.835], [2.005, 4.01, 2.835], [-2.005, 4.01, 2.835], [-6.015, 8.019, 2.835], [-10.024, 8.019, 2.835], [0.0, 4.01, 4.253], [-8.019, 8.019, 4.253], [0.0, 0.0, 4.253], [-4.01, 4.01, 4.253], [-4.01, 8.019, 4.253], [-0.01, 6.028, 5.682], [-8.023, 10.02, 5.656], [0.027, 2.009, 5.662], [-4.018, 6.013, 5.67], [-8.039, 6.0, 5.682], [-1.979, 2.026, 7.048], [-10.001, 10.015, 7.092], [-6.053, 9.985, 7.099], [-2.028, 6.057, 7.104], [-6.022, 5.994, 7.086], [2.076, 4.042, 8.459], [-10.005, 7.984, 8.49], [-1.964, 4.03, 8.481], [-6.114, 7.963, 8.525], [-2.095, 8.047, 8.572], [-4.001, 4.041, 9.832], [0.094, 4.058, 9.858], [-11.964, 7.965, 9.917], [-8.095, 7.792, 10.03], [-4.199, 8.123, 9.999], [-7.966, 9.871, 11.29], [0.39, 2.084, 11.307], [0.144, 6.071, 11.372], [-4.068, 6.036, 11.323], [-8.362, 5.924, 11.771], [-2.012, 4.287, 12.758], [-5.996, 4.049, 12.724], [2.789, 3.85, 13.004], [-6.594, 9.871, 13.325], [0.018, 2.558, 13.611], [-9.543, 8.413, 13.673], [-5.264, 7.368, 13.852], [0.618, 5.876, 14.399], [-2.079, 6.597, 15.409], [-3.959, 4.6, 15.468], [-7.93, 10.624, 15.552], [-1.252, 3.854, 15.628], [-6.581, 5.217, 15.578], [-5.177, 9.936, 15.631], [1.45, 3.205, 15.724], [-7.292, 8.003, 15.646], [-0.581, 1.222, 15.783], [0.745, 5.935, 17.434], [-9.879, 8.587, 17.22], [-4.58, 7.294, 17.236], [3.067, 3.659, 17.843], [-7.614, 6.419, 17.787], [-2.441, 5.095, 17.644], [-0.093, 2.798, 18.378], [-6.746, 9.532, 18.329], [-5.526, 4.201, 18.299], [-9.458, 10.195, 20.057], [-4.097, 8.899, 20.039], [-2.804, 3.551, 19.883], [-11.511, 8.14, 20.045], [-6.182, 6.806, 20.057], [-0.848, 5.499, 19.891], [1.906, 4.803, 20.038], [-8.791, 7.503, 20.0], [-3.512, 6.191, 19.903], [-0.099, 2.817, 21.586], [-6.799, 9.503, 21.592], [-5.535, 4.23, 21.616], [-9.897, 8.582, 22.135], [-4.589, 7.306, 22.148], [0.715, 6.068, 22.028], [2.932, 3.776, 22.986], [-7.724, 6.403, 23.239], [-2.365, 5.101, 22.599]]}}, {"contact_face": "(311)", "contact_strains_percent": [4.1, -5.8], "area_angstrom2": 48.2, "formula": "As25Ga24Ir22La15", "electron_barrier_eV": 0.37, "hole_barrier_eV": 0.85, "interface_energy_J_per_m2": 0.14, "rough_electron_barriers_at_the_semiconductors_upper_and_lower_faces_from_the_field_in_its_middle_eV": [0.55, 0.2], "k_mesh": [6, 4, 1], "largest_force_eV_per_angstrom": 0.117, "relaxation_settled": true, "thickest_mixed_layer_angstrom": 3.1, "contact_atoms": 37, "contact_atoms_over_3.6_angstrom_from_the_semiconductors": 18, "structure_from_the_learned_potential": {"lattice_angstrom": [[4.01, 4.01, 0.0], [-8.019, 4.01, 0.0], [1.299, 1.074, 38.643]], "species": ["La", "Ir", "Ir", "Ir", "La", "Ir", "Ga", "La", "Ir", "Ir", "As", "Ga", "Ga", "La", "La", "As", "As", "As", "Ga", "Ga", "Ga", "As", "As", "As", "Ga", "Ga", "Ga", "As", "As", "As", "Ga", "Ga", "Ga", "As", "As", "As", "Ga", "Ga", "Ga", "As", "As", "As", "Ga", "Ga", "Ga", "As", "As", "As", "Ga", "Ga", "Ga", "As", "As", "As", "Ga", "Ga", "Ga", "La", "As", "La", "As", "As", "La", "Ir", "Ir", "Ir", "La", "Ir", "Ir", "Ir", "Ir", "La", "La", "Ir", "La", "Ir", "Ir", "Ir", "La", "Ir", "La", "Ir", "Ir", "Ir", "La", "Ir"], "cartesian_positions_angstrom": [[-3.655, 2.089, -14.859], [1.182, 3.237, -14.84], [-2.888, 5.303, -14.809], [-0.854, 1.213, -14.631], [-5.903, 4.375, -14.603], [-1.189, 3.811, -13.627], [0.523, 2.234, -12.61], [-4.629, 7.104, -12.571], [-3.649, 4.005, -12.465], [-1.807, 6.119, -12.424], [-1.954, 1.962, -12.196], [-5.827, 4.327, -11.252], [-2.946, 5.189, -10.466], [0.002, 5.991, -9.953], [-0.004, 1.936, -9.574], [2.004, 3.918, -8.66], [-6.004, 3.899, -8.648], [-2.014, 3.932, -8.512], [-4.028, 7.898, -7.137], [-4.056, 4.082, -7.117], [0.087, 4.052, -7.029], [-4.01, 6.005, -5.651], [0.002, 1.962, -5.726], [-4.013, 2.059, -5.681], [-2.005, 2.005, -4.253], [-2.005, 6.015, -4.253], [-6.015, 6.015, -4.253], [-2.005, 4.01, -2.835], [-6.015, 4.01, -2.835], [2.005, 4.01, -2.835], [0.0, 0.0, -1.418], [0.0, 4.01, -1.418], [-4.01, 4.01, -1.418], [0.0, 2.005, 0.0], [0.0, 6.015, 0.0], [-4.01, 6.015, 0.0], [-2.005, 6.015, 1.418], [2.005, 2.005, 1.418], [-2.005, 2.005, 1.418], [-6.015, 4.01, 2.835], [2.005, 4.01, 2.835], [-2.005, 4.01, 2.835], [0.0, 4.01, 4.253], [-4.01, 4.01, 4.253], [0.0, 0.0, 4.253], [-0.004, 6.015, 5.652], [-3.998, 6.01, 5.677], [-0.039, 2.009, 5.712], [-6.007, 6.024, 7.07], [-1.981, 5.918, 7.074], [-2.079, 2.149, 7.136], [-5.854, 3.937, 8.432], [1.908, 4.056, 8.518], [-1.8, 4.07, 8.678], [0.074, 0.296, 9.549], [-3.887, 4.117, 9.995], [0.908, 2.767, 10.57], [-1.949, 1.946, 11.119], [-4.778, 6.114, 11.331], [-6.132, 3.269, 11.847], [-0.279, 4.609, 12.37], [-0.258, 1.101, 13.439], [-3.261, 4.279, 14.006], [1.333, 5.334, 14.249], [-0.583, 3.36, 14.485], [-6.646, 3.572, 14.529], [2.311, 2.567, 14.491], [-0.933, 5.869, 15.543], [0.641, 4.1, 16.768], [-5.225, 4.186, 16.744], [-3.34, 6.08, 16.72], [-0.194, 1.0, 16.585], [-2.442, 3.199, 17.095], [2.343, 2.54, 17.924], [-0.951, 5.757, 18.812], [-4.059, 4.888, 19.126], [1.953, 4.896, 19.156], [-0.048, 2.897, 19.141], [-7.156, 4.003, 19.482], [-2.42, 3.261, 20.374], [2.32, 2.536, 21.18], [-0.798, 1.623, 21.511], [-2.798, 5.633, 21.494], [-4.795, 3.623, 21.474], [0.073, 4.736, 21.867], [-7.132, 4.06, 22.728]]}, "structure_relaxed_in_r2scan": {"lattice_angstrom": [[4.01, 4.01, 0.0], [-8.019, 4.01, 0.0], [1.204, 1.031, 38.609]], "species": ["La", "Ir", "Ir", "Ir", "La", "Ir", "Ga", "La", "Ir", "Ir", "As", "Ga", "Ga", "La", "La", "As", "As", "As", "Ga", "Ga", "Ga", "As", "As", "As", "Ga", "Ga", "Ga", "As", "As", "As", "Ga", "Ga", "Ga", "As", "As", "As", "Ga", "Ga", "Ga", "As", "As", "As", "Ga", "Ga", "Ga", "As", "As", "As", "Ga", "Ga", "Ga", "As", "As", "As", "Ga", "Ga", "Ga", "La", "As", "La", "As", "As", "La", "Ir", "Ir", "Ir", "La", "Ir", "Ir", "Ir", "Ir", "La", "La", "Ir", "La", "Ir", "Ir", "Ir", "La", "Ir", "La", "Ir", "Ir", "Ir", "La", "Ir"], "cartesian_positions_angstrom": [[-3.652, 2.131, -14.839], [1.249, 3.288, -14.875], [-2.829, 5.347, -14.84], [-0.855, 1.252, -14.614], [-5.823, 4.452, -14.643], [-1.142, 3.867, -13.641], [0.59, 2.292, -12.614], [-4.535, 7.159, -12.662], [-3.58, 4.005, -12.486], [-1.817, 6.167, -12.373], [-1.847, 2.036, -12.159], [-5.765, 4.431, -11.278], [-3.182, 5.343, -10.418], [-0.044, 5.883, -10.086], [-0.007, 1.88, -9.528], [1.954, 3.921, -8.595], [-5.992, 3.84, -8.606], [-2.06, 3.925, -8.57], [-4.032, 7.856, -7.109], [-4.061, 4.053, -7.116], [0.004, 4.051, -7.021], [-4.01, 5.972, -5.63], [-0.007, 1.95, -5.716], [-4.018, 2.051, -5.66], [-2.005, 2.005, -4.253], [-2.005, 6.015, -4.253], [-6.015, 6.015, -4.253], [-2.005, 4.01, -2.835], [-6.015, 4.01, -2.835], [2.005, 4.01, -2.835], [0.0, 0.0, -1.418], [0.0, 4.01, -1.418], [-4.01, 4.01, -1.418], [0.0, 2.005, 0.0], [0.0, 6.015, 0.0], [-4.01, 6.015, 0.0], [-2.005, 6.015, 1.418], [2.005, 2.005, 1.418], [-2.005, 2.005, 1.418], [-6.015, 4.01, 2.835], [2.005, 4.01, 2.835], [-2.005, 4.01, 2.835], [0.0, 4.01, 4.253], [-4.01, 4.01, 4.253], [0.0, 0.0, 4.253], [-0.0, 6.012, 5.644], [-3.994, 6.009, 5.668], [-0.035, 2.003, 5.698], [-6.002, 6.006, 7.066], [-1.981, 5.899, 7.08], [-2.072, 2.111, 7.137], [-5.817, 3.926, 8.424], [1.91, 4.02, 8.512], [-1.751, 4.04, 8.648], [0.098, 0.269, 9.525], [-3.841, 4.136, 9.984], [0.935, 2.705, 10.625], [-1.951, 1.914, 11.128], [-4.715, 6.174, 11.336], [-6.042, 3.294, 11.906], [-0.299, 4.595, 12.377], [-0.27, 1.162, 13.406], [-3.231, 4.34, 14.013], [1.328, 5.313, 14.242], [-0.612, 3.369, 14.52], [-6.705, 3.636, 14.533], [2.334, 2.592, 14.51], [-0.955, 5.921, 15.43], [0.611, 4.184, 16.779], [-5.29, 4.159, 16.781], [-3.339, 6.098, 16.732], [-0.225, 1.062, 16.577], [-2.465, 3.21, 17.059], [2.342, 2.584, 17.867], [-0.977, 5.78, 18.784], [-4.097, 4.873, 19.088], [1.911, 4.908, 19.13], [-0.08, 2.883, 19.094], [-7.173, 3.994, 19.443], [-2.403, 3.308, 20.348], [2.306, 2.55, 21.093], [-0.893, 1.577, 21.488], [-2.821, 5.636, 21.473], [-4.792, 3.574, 21.44], [0.043, 4.681, 21.839], [-7.073, 4.155, 22.642]]}}, {"contact_face": "(100)", "contact_strains_percent": [4.1, 4.1], "area_angstrom2": 64.3, "formula": "As34Ga32Ir25La17", "electron_barrier_eV": 0.4, "hole_barrier_eV": 0.83, "interface_energy_J_per_m2": 0.25, "rough_electron_barriers_at_the_semiconductors_upper_and_lower_faces_from_the_field_in_its_middle_eV": [0.33, 0.47], "k_mesh": [4, 4, 1], "largest_force_eV_per_angstrom": 0.099, "relaxation_settled": true, "thickest_mixed_layer_angstrom": 2.9, "contact_atoms": 42, "contact_atoms_over_3.6_angstrom_from_the_semiconductors": 19, "structure_from_the_learned_potential": {"lattice_angstrom": [[8.019, 0.0, 0.0], [0.0, 8.019, 0.0], [2.302, -3.516, 36.557]], "species": ["La", "La", "Ir", "Ir", "Ir", "Ir", "La", "La", "As", "As", "Ir", "As", "As", "Ir", "La", "La", "Ga", "Ga", "Ga", "Ga", "As", "As", "As", "As", "Ga", "Ga", "Ga", "Ga", "As", "As", "As", "As", "Ga", "Ga", "Ga", "Ga", "As", "As", "As", "As", "Ga", "Ga", "Ga", "Ga", "As", "As", "As", "As", "Ga", "Ga", "Ga", "Ga", "As", "As", "As", "As", "Ga", "Ga", "Ga", "Ga", "As", "As", "As", "As", "Ga", "Ga", "Ga", "Ga", "As", "As", "As", "As", "La", "Ga", "Ga", "Ga", "As", "Ga", "La", "La", "Ir", "Ir", "As", "Ir", "La", "La", "Ir", "Ir", "Ir", "Ir", "La", "La", "Ir", "Ir", "Ir", "Ir", "La", "La", "Ir", "Ir", "Ir", "Ir", "La", "La", "Ir", "Ir", "Ir", "Ir"], "cartesian_positions_angstrom": [[4.657, 2.496, -15.965], [0.585, 6.126, -15.616], [1.621, 1.416, -14.799], [7.64, 3.298, -14.861], [5.555, 5.223, -14.815], [3.628, 7.242, -14.642], [6.619, 0.308, -14.019], [2.757, 4.445, -13.349], [3.723, 1.46, -13.383], [1.558, 7.578, -12.979], [5.617, 2.989, -12.763], [7.943, 3.626, -12.471], [5.574, 5.476, -12.402], [-0.108, 6.088, -11.903], [3.952, 7.774, -11.058], [7.993, 1.118, -10.691], [5.005, 2.713, -10.427], [1.709, 5.749, -10.215], [2.62, 2.218, -9.889], [6.733, 5.976, -9.779], [6.019, 0.063, -8.626], [6.016, 4.003, -8.559], [2.047, 7.953, -8.611], [1.931, 4.039, -8.453], [4.013, 4.1, -7.113], [8.029, -0.05, -7.131], [4.03, 8.042, -7.103], [7.977, 3.907, -7.041], [4.016, 6.057, -5.664], [4.015, 2.052, -5.717], [8.011, 5.971, -5.697], [8.018, 1.921, -5.657], [6.015, 2.005, -4.253], [6.015, 6.015, -4.253], [2.005, 2.005, -4.253], [2.005, 6.015, -4.253], [6.015, 4.01, -2.835], [6.015, 0.0, -2.835], [2.005, 4.01, -2.835], [2.005, 0.0, -2.835], [0.0, 0.0, -1.418], [0.0, 4.01, -1.418], [4.01, 0.0, -1.418], [4.01, 4.01, -1.418], [0.0, 2.005, 0.0], [0.0, 6.015, 0.0], [4.01, 2.005, 0.0], [4.01, 6.015, 0.0], [2.005, 6.015, 1.418], [2.005, 2.005, 1.418], [6.015, 6.015, 1.418], [6.015, 2.005, 1.418], [2.005, 0.0, 2.835], [2.005, 4.01, 2.835], [6.015, 0.0, 2.835], [6.015, 4.01, 2.835], [4.01, 4.01, 4.253], [4.01, 0.0, 4.253], [8.019, 4.01, 4.253], [8.019, 0.0, 4.253], [4.029, 6.034, 5.709], [4.009, 1.994, 5.698], [8.005, 6.006, 5.675], [8.009, 2.0, 5.653], [1.956, 1.925, 7.062], [6.051, 2.108, 7.088], [1.991, 6.004, 7.077], [6.037, 6.129, 7.148], [1.933, 3.941, 8.492], [6.508, 0.132, 8.551], [5.766, 4.106, 8.552], [1.916, 7.942, 8.584], [4.067, 1.817, 9.564], [7.824, 3.868, 9.78], [3.172, 6.763, 10.402], [5.759, 7.572, 10.812], [7.896, 6.008, 10.988], [2.196, 3.872, 11.036], [0.735, 0.91, 11.409], [5.098, 4.7, 11.836], [-0.013, 3.809, 12.416], [1.961, 5.986, 12.426], [5.853, 1.716, 12.516], [3.925, 7.838, 12.52], [2.906, 2.643, 13.644], [6.94, 6.882, 13.776], [7.944, 1.828, 14.306], [1.941, 7.816, 14.386], [3.856, 5.809, 14.384], [5.976, 3.814, 14.407], [4.889, 0.79, 15.496], [0.96, 4.804, 15.312], [3.91, 3.831, 16.228], [7.963, 7.829, 16.262], [5.895, 5.758, 16.269], [1.855, 1.836, 16.212], [6.898, 2.866, 17.178], [2.917, 6.731, 17.228], [7.929, 5.749, 18.042], [3.917, 1.839, 18.079], [1.923, 3.796, 18.118], [5.855, 7.836, 18.02], [0.954, 0.854, 18.852], [4.892, 4.756, 19.173], [7.952, 3.766, 20.004], [3.915, 7.903, 19.99], [1.909, 5.753, 19.961], [5.821, 1.802, 20.037]]}, "structure_relaxed_in_r2scan": {"lattice_angstrom": [[8.019, 0.0, 0.0], [0.0, 8.019, 0.0], [2.289, -3.552, 36.538]], "species": ["La", "La", "Ir", "Ir", "Ir", "Ir", "La", "La", "As", "As", "Ir", "As", "As", "Ir", "La", "La", "Ga", "Ga", "Ga", "Ga", "As", "As", "As", "As", "Ga", "Ga", "Ga", "Ga", "As", "As", "As", "As", "Ga", "Ga", "Ga", "Ga", "As", "As", "As", "As", "Ga", "Ga", "Ga", "Ga", "As", "As", "As", "As", "Ga", "Ga", "Ga", "Ga", "As", "As", "As", "As", "Ga", "Ga", "Ga", "Ga", "As", "As", "As", "As", "Ga", "Ga", "Ga", "Ga", "As", "As", "As", "As", "La", "Ga", "Ga", "Ga", "As", "Ga", "La", "La", "Ir", "Ir", "As", "Ir", "La", "La", "Ir", "Ir", "Ir", "Ir", "La", "La", "Ir", "Ir", "Ir", "Ir", "La", "La", "Ir", "Ir", "Ir", "Ir", "La", "La", "Ir", "Ir", "Ir", "Ir"], "cartesian_positions_angstrom": [[4.649, 2.482, -15.859], [0.604, 6.196, -15.638], [1.598, 1.454, -14.712], [7.652, 3.341, -14.842], [5.564, 5.254, -14.809], [3.664, 7.251, -14.647], [6.626, 0.315, -13.982], [2.684, 4.4, -13.284], [3.652, 1.433, -13.25], [1.609, 7.466, -13.013], [5.577, 2.948, -12.744], [7.892, 3.572, -12.457], [5.46, 5.409, -12.429], [-0.27, 6.063, -12.014], [4.024, 7.693, -10.996], [8.136, 1.0, -10.818], [5.131, 2.593, -10.354], [1.7, 5.761, -10.276], [2.661, 2.256, -9.893], [6.879, 6.01, -9.739], [6.083, 0.132, -8.62], [6.01, 4.051, -8.548], [2.014, 7.946, -8.602], [1.92, 4.078, -8.452], [3.994, 4.135, -7.121], [8.042, -0.039, -7.105], [4.049, 8.06, -7.146], [7.97, 3.906, -7.054], [4.02, 6.085, -5.662], [4.01, 2.064, -5.723], [8.009, 5.966, -5.683], [8.018, 1.939, -5.637], [6.015, 2.005, -4.253], [6.015, 6.015, -4.253], [2.005, 2.005, -4.253], [2.005, 6.015, -4.253], [6.015, 4.01, -2.835], [6.015, 0.0, -2.835], [2.005, 4.01, -2.835], [2.005, 0.0, -2.835], [0.0, 0.0, -1.418], [0.0, 4.01, -1.418], [4.01, 0.0, -1.418], [4.01, 4.01, -1.418], [0.0, 2.005, 0.0], [0.0, 6.015, 0.0], [4.01, 2.005, 0.0], [4.01, 6.015, 0.0], [2.005, 6.015, 1.418], [2.005, 2.005, 1.418], [6.015, 6.015, 1.418], [6.015, 2.005, 1.418], [2.005, 0.0, 2.835], [2.005, 4.01, 2.835], [6.015, 0.0, 2.835], [6.015, 4.01, 2.835], [4.01, 4.01, 4.253], [4.01, 0.0, 4.253], [8.019, 4.01, 4.253], [8.019, 0.0, 4.253], [4.035, 6.035, 5.702], [4.011, 1.999, 5.678], [8.003, 6.012, 5.68], [8.008, 2.001, 5.642], [1.96, 1.934, 7.05], [6.054, 2.094, 7.082], [2.0, 6.021, 7.083], [6.037, 6.141, 7.182], [1.95, 3.952, 8.466], [6.529, 0.139, 8.568], [5.747, 4.092, 8.551], [1.957, 7.965, 8.578], [4.065, 1.814, 9.62], [7.829, 3.864, 9.763], [3.196, 6.719, 10.411], [5.711, 7.498, 10.813], [7.913, 5.961, 11.03], [2.182, 3.883, 11.044], [0.654, 0.924, 11.371], [5.104, 4.654, 11.864], [-0.014, 3.789, 12.484], [1.963, 5.988, 12.441], [5.816, 1.669, 12.494], [3.869, 7.853, 12.552], [2.893, 2.62, 13.634], [6.908, 6.862, 13.745], [7.972, 1.824, 14.352], [1.888, 7.801, 14.402], [3.869, 5.783, 14.391], [5.999, 3.808, 14.442], [4.902, 0.794, 15.457], [0.983, 4.822, 15.323], [3.916, 3.809, 16.244], [7.952, 7.828, 16.291], [5.898, 5.757, 16.283], [1.852, 1.828, 16.24], [6.902, 2.866, 17.217], [2.936, 6.761, 17.223], [7.934, 5.742, 18.055], [3.938, 1.8, 18.077], [1.928, 3.815, 18.107], [5.849, 7.833, 18.031], [0.948, 0.84, 18.886], [4.885, 4.776, 19.18], [7.95, 3.78, 20.014], [3.948, 7.872, 20.023], [1.903, 5.759, 19.967], [5.8, 1.753, 20.066]]}}], "notes_on_the_results": {"notes": ["in cell 1 the two interfaces together are rich in the semiconductor's anions, as the search could choose among a face's endings and add atoms; a real contact with fewer to draw on could have another barrier", "at electron barriers under 0.23 eV the Fermi level is inside r²SCAN's own conduction band, whose electrons may hold the barrier up", "in 2 of its 3 cells the two crystals have mixed, so the interface isn't abrupt: the barrier there is that of the mixed layer found, and not of the contact's own crystal and face, and the interface energy includes the heat of that reaction, as far as this thin cell and short search let it go", "the search could add or remove atoms at the chemical potentials given, as if from a reservoir, and the interface energy includes what that gained; had the two crystals been their only source, with pure elements left over, the same cells would give 0.97 J/m², or less if those elements reacted in turn", "the calculated gap is 0.2 to 0.4 eV narrower than the measured one"]}, "run_times": ["structure search with the learned potential PET-MAD, 3 runs (86 to 144 atoms): 332 to 664 s each on 16 vCPUs (AMD EPYC).", "r²SCAN relaxation in our DFT code, 3 runs (86 to 144 atoms): 199 to 386 s each on 16 vCPUs (AMD EPYC, Intel Xeon).", "r²SCAN single point in our DFT code (144 atoms): 292 s on 60 vCPUs (AMD EPYC).", "r²SCAN single point in our DFT code, 2 runs (86 to 108 atoms): 261 to 276 s each on 16 vCPUs (AMD EPYC)."]}